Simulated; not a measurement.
{"formula": "Mn3N2", "space_group": "I4/mmm", "property": "surface energy and work function", "of": {"face": "(0 0 1)", "termination": "MnN, with Mn at 1.97 Å beneath it as cut"}, "method": {"name": "r²SCAN on a slab", "program": "dft", "known_error": "In our r²SCAN tests on four faces of Fe and Ni, work functions were 0.25 to 1.0 eV too low, and Fe's mean surface energy matched measurement; other magnets' are untested."}, "notes": ["The slab was started in the crystal's magnetic order, and no other was tried at the face.", "The surface stress is rough: in our test on one face of a metal, it went from 0.8 to 1.9 N/m with the mesh and the thickness.", "The moments are sizes, for each element's outermost atoms, however deep those lie. Each is within a sphere whose radius is about 0.4 of its atom's shortest bond, so a change in that bond at the face changes the value by that alone.", "The cut breaks 45.6 Mn–Mn (2.91 Å) and 22.8 Mn–N (2.09 Å) bonds per nm², for the two new faces together.", "The slab is bare and stoichiometric. A learned potential (PET-OMat) chose its cut and starting positions, from which r²SCAN relaxed it. A reconstruction may have been missed, and no other thickness was tried.", "The remaining notes are on the crystal's structure and ground state.", "r²SCAN can give a metal moments that are too large, or that the real one lacks, and can choose the wrong order.", "r²SCAN's large moments on Mn made several metals' volumes over 5% too large in our tests."], "structure": {"cell": {"a": 2.961, "c": 12.063}, "sites": [["Mn", "2a", 0, 0, 0], ["Mn", "4e", 0, 0, 0.3336], ["N", "4e", 0, 0, 0.1603]], "relaxed_in": "r²SCAN", "starting_structure": "a calculated one from the Materials Project", "slab": {"atoms": 10, "thickness_A": 12.1, "surface_cell": {"a": 2.96, "b": 2.96, "gamma": 90.0}}}, "values": {"surface_energy_J_per_m2": 1.21, "work_function_eV": 3.42, "tensile_surface_stress_averaged_over_directions_N_per_m": 3.8, "outer_atoms_move_out_from_slab_middle_A": {"N": -0.01, "Mn": -0.1}, "moment_within_spheres_of_topmost_atoms_μB": {"Mn": 3.54}, "their_moment_within_spheres_in_the_crystal_μB": {"Mn": 3.39}}, "ground_state": {"method": "r²SCAN", "program": "dft", "energy_above_hull_meV_per_atom": 0, "magnetic_order": "antiferromagnetic"}, "run_times": {"this_property": ["The learned potential PET-OMat, first guess at the structure, which DFT may not use (10 atoms): 6 s on 4 vCPUs (AMD EPYC).", "The learned potential PET-OMat, screening and relaxations of candidate slabs, 3 runs (at most 96 atoms): from 33 s (1 face) to 2.2 min (12 faces) on 16 vCPUs (AMD EPYC), summing to 3.4 min.", "r²SCAN relaxation in a fixed cell, 3 runs (spin-polarised, cell with vacuum): from 34 s (10 atoms, 169 k-points, 5 steps) to 33 min (60 atoms, 27 k-points, 7 steps) on 16 vCPUs, summing to 46 min.", "r²SCAN single point (10 atoms, 361 k-points, spin-polarised, cell with vacuum): 87 s on 4 vCPUs (AMD EPYC).", "r²SCAN single point, 5 runs (spin-polarised): from 19 s (10 atoms, 2,166 k-points) to 11 min (60 atoms, 65 k-points, cell with vacuum) on 16 vCPUs (AMD EPYC), summing to 21 min.", "Together these used 19 vCPU-hours.", "These runs were for 3 cuts of its faces together."]}}